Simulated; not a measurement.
{"formula": "Al2O3", "space_group": "Pbcn", "property": "point defect", "of": {"defect": "Al vacancy"}, "method": {"name": "r²SCAN supercell at one k-point, searched from several starting structures in PBEsol, corrected for its size, and set against HSE06's band edges", "program": "VASP 6.6.1, with our DFT code for the band edges and the permittivity, and pydefect 0.10.1 for the correction", "known_error": "This sort of defect wasn't checked systematically, but donors' levels deeper than 0.1 eV were 0.4 eV from measured ones on average, and anion vacancies' 0.6 eV, and localised holes were up to 0.8 eV too deep; formation energies were 0.5 eV off for Schottky and Frenkel pairs, nearly all in halides, and a like calculation of neutral oxygen vacancies was 0.8 eV off."}, "notes": ["Charges from +3 to −3 were calculated, in a supercell of 80 atoms whose images lie 9.6 Å apart. There, at one mean-value k-point, away from Γ, VASP relaxed 74 defect structures with PBEsol, and then, with r²SCAN, the best at each charge that the defect held. A relaxation stops, often at its first step in the second functional, once it is predicted to gain under 4 meV more in the first or 8 meV in the second, and that gain is counted. One that runs out of steps may have up to 50 meV left. The size correction (after Kumagai and Oba) uses a static permittivity of 9.9 to 13.8 by axis.", "The remaining notes are on the crystal's structure and ground state.", "The gap in r²SCAN is typically 20 to 30% too narrow, by our tests."], "caution": "Some of these results are doubtful; see the notes after them.", "values": {"host_band_gap_eV": 7.49, "stable_charges": null, "transition_levels": [{"charges": "-1/-2", "above_valence_band_eV": null, "below_conduction_band_eV": null}, {"charges": "-2/-3", "above_valence_band_eV": 3.29, "below_conduction_band_eV": 4.2, "kind": "hole localised at the defect"}], "formation_energy_with_fermi_level_at_valence_band_top_eV": {"+1": 4.42, "-1": null, "-2": 9.26, "-3": 12.55}, "formation_energy_with_fermi_level_in_mid_gap_eV": 1.32, "growth_for_these_energies": {"favours_the_defect": "most", "chemical_potentials_from_elements_at_0_K_eV": {"Al": -6.37}, "in_equilibrium_with": ["O₂ gas at 1000 K and 1 bar"]}, "opposite_growth": {"chemical_potentials_from_elements_at_0_K_eV": {"Al": 0.0}, "in_equilibrium_with": ["elemental Al"], "adds_to_formation_energy_eV": 6.37}, "unpaired_electrons": {"-2": 1, "-3": 0}, "capture_of_a_carrier": {"charge_before": -2, "captures": "electron", "zero_phonon_line_eV": 4.2, "relaxation_energy_eV": 1.38, "mean_phonon_energy_meV": 81, "huang_rhys_factor": 17.1, "classical_barrier_to_nonradiative_capture_eV": 1.43, "emission_peak_if_radiative_eV": 2.81, "emission_width_at_300_K_eV": 0.82}}, "structure": {"cell": {"a": 7.018, "b": 4.798, "c": 4.939}, "sites": [["Al", "8d", 0.1093, 0.2479, 0.031], ["O", "4c", 0, 0.9501, 0.25], ["O", "8d", 0.1541, 0.393, 0.3981]], "relaxed_in": "r²SCAN", "starting_structure": "a calculated one from the Materials Project"}, "ground_state": {"method": "r²SCAN", "program": "our DFT code", "energy_above_hull_meV_per_atom": 101, "magnetic_order": "none"}, "notes_on_the_results": {"notes": ["Aligned by the mean electrostatic potential, HSE06's valence-band top lies 0.89 eV below r²SCAN's, and its conduction-band bottom 0.02 eV above r²SCAN's, whose gap is 6.57 eV with the supercell's settings. Unless it is said below, a deep level stays put while those edges move, so its depth changes by that edge's shift.", "At the level (−2/−3) the hole is localised on a single O (one with 3 Al neighbours). Its energy is taken from the orbital that it empties, in the distorted cell with that orbital filled, since r²SCAN would spread it out, and moves with the valence-band top from r²SCAN to HSE06.", "At a charge of −3, its 6 nearest O (at first 1.85 to 2.01 Å away) move about 0.15 Å outwards. At a charge of +1, one O atom nearby moves 1.9 Å, into the empty site, and then has 2 O at 1.47 Å. At a charge of −2 the defect has the localised hole. 77% of its orbital is on one O, with 7% on another O nearby. The first O's 3 bonds to Al, of 1.77 to 1.83 Å, lengthen by 0.10 Å.", "At a charge of −2 the defect can capture an electron from the conduction-band bottom, which frees 4.20 eV. The atoms then move, by 1.3 amu^½ Å in mass-weighted distance, and give 1.38 eV to phonons, so the emission peaks at 2.81 eV. Of that relaxation, 0.47 eV is the correction for the cell's size, mostly for the ions' polarisation beyond it. The motion and its forces are only those within the cell. By the forces that set off that motion, the phonons' mean energy is 81 meV, and so the Huang–Rhys factor is 17. That makes the band 0.79 eV wide at half its height in the cold, and 0.82 eV at 300 K. The two states' parabolas cross 1.4 eV up, which is the classical barrier to capture without light. Any error in HSE06's gap passes into these energies. Stiff modes rule the phonons' mean energy, so the Huang–Rhys factor is a lower bound. In our tests in GaN, this method's emission peaks were 0.15 to 0.9 eV too low.", "At a charge of +1 at least one starting structure didn't settle, or rearranged the whole cell, and is left out. At a charge of −1 or above, the vacancy's holes can bond the anions around it in many ways. So further starting structures brought those anions together, or moved one towards the empty site. The most promising new structures, if any, were also relaxed in r²SCAN, and count where it finds them clearly lower. A still lower one isn't ruled out.", "These further numbers aren't settled. States at a charge of +2, 0 and −1 aren't counted, since this method can't put a further, loosely held hole on the same footing as the trapped first one. If they are counted, then by r²SCAN's own states, at +3, +2, +1, 0, −1, −2 and −3, without the trapped one, (+2/+1) lies 1.27 eV above the valence-band top, (+1/0) lies 1.57 eV above the valence-band top, (0/−1) lies 1.80 eV above the valence-band top and (−1/−2) lies 2.15 eV above the valence-band top.", "By this method a hole also traps itself in the perfect crystal, by 1.03 eV, so no more than the rest of its depth binds it to the defect. Whether a charge more positive than −1 is stable isn't known, since that turns on an energy that this method can't give.", "These numbers aren't settled, and are only for information. The charges that came out stable are +1, −2 and −3. With the Fermi level at the valence-band top, the formation energy came out at 9.01 eV or less at a charge of −1. A bound isn't a run's energy, but that of the next charge with a weakly bound carrier added. Counted from the valence-band top, the runs put the level (+1/−2) at 1.61 eV.", "O₂ is taken as no richer than at 1000 K and 1 bar, and all else is at 0 K. With the Fermi level less than 3.31 eV below the conduction-band bottom its energy is below zero, so it would form until it had pushed the Fermi level back.", "The size correction reaches 2.6 eV, so the energy at a charge of −3 is less sure. Only the nearest neighbours are listed, so longer bonds may be left out. HSE06 often makes so wide a gap too narrow, by a few tenths of an eV or, in the widest, by over 2 eV, so levels may lie further from one edge or both than is given, and one just inside the true gap may be missed. The edges' error also passes into the formation energies of charged states, and of those with a shallow or localised carrier.", "The remaining notes are on the crystal's structure and ground state.", "The crystal lies 101 meV per atom above another structure of this formula, a measured one (COD 2300448) in space group R-3c."]}, "run_times": {"this_property": ["Our DFT code, r²SCAN single point (20 atoms, 72 k-points): 9 s on 4 vCPUs (Intel Xeon Platinum 8375C).", "Our DFT code, HSE06 single point (20 atoms, 32 k-points): 9 s on 16 vCPUs (AMD EPYC).", "Our DFT code, r²SCAN single point with band energies (20 atoms, 96 k-points, bands at 4 k-points): 6 s on 16 vCPUs (AMD EPYC).", "Our DFT code, r²SCAN DFPT Γ-point phonons, permittivity and Born charges with their ground state (20 atoms, 72 k-points, further k-points of its own for the field's response): 20 s on 16 vCPUs (AMD EPYC).", "pydefect, finite-size charge corrections, 87 runs: 2 to 3 s each on 4 vCPUs (AMD EPYC), summing to 3.4 min.", "Its runs, timed or not, include those on the perfect crystal, and any on an element, but not those behind its hull of competing phases."]}}